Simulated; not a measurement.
{"formula": "W", "space_group": "Pm-3n", "property": "relaxed structure and formation energy", "method": {"name": "r²SCAN", "program": "dft", "known_error": "On elements in our tests, it missed measured volumes by 1.5% on average."}, "notes": ["A learned potential took the relaxation's first steps, and DFT finished it. No distortion of lower symmetry was looked for, except any that an order of spins or orbitals brings, so the crystal may be unstable against one.", "The values with spin–orbit coupling rest on a further run, with no atom moved. All the others leave it out.", "The hull is built from a list of measured and predicted phases of these elements, in the same method. Most of those were relaxed by a learned potential and then loosely by DFT, which in a few left the potential's cell as it was.", "In our tests the cohesive energies of 22 transition metals missed by 0.4 eV per atom on average, and a compound carries its elements' errors in proportion.", "The states at the Fermi level are averaged over about 0.1 eV.", "A label such as W1 counts that element's sites, in the structure's order.", "The formation energy is relative to bcc W.", "A real form can lie above another if it is made at high pressure or temperature. DFT can also misrank two forms, as r²SCAN puts rutile above anatase, and hcp Co above bcc."], "values": {"formation_energy_eV_per_atom": 0.11, "energy_above_hull_meV_per_atom": 111, "cohesive_energy_eV_per_atom": 7.86, "band_gap_eV": 0.0, "states_at_fermi_level_per_eV_per_atom": 0.3, "unenhanced_sommerfeld_coefficient_mJ_per_K2_per_mol_of_atoms": 0.71, "density_g_per_cm3": 18.92, "volume_Å3_per_atom": 16.14, "magnetic_order": "none", "formation_energy_with_spin_orbit_eV_per_atom": 0.103, "band_gap_with_spin_orbit_eV": 0.0, "states_at_fermi_level_with_spin_orbit_per_eV_per_atom": 0.32, "dimensions_of_bonding": 3, "is_polar": false, "nearest_neighbours_Å": {"W–W": 2.53}, "neighbours": {"W1": "12 W at 2.83 Å [icosahedron]", "W2": "14 W (2 at 2.53, 4 at 2.83 and 8 at 3.10 Å)"}}, "measured": ["Measured on W (bcc, Im-3m): Sommerfeld coefficient 0.9 mJ/(K²·mol of atoms).", "Measured: band gap 0 eV (β, a metal, no gap).", "Measured on W (Im-3m): cohesive energy 851 kJ/mol (atomisation enthalpy).", "Measured on W (bcc, Im-3m): cohesive energy 8.9 eV per atom.", "Measured on W (Im-3m): cohesive energy 8.8 eV per atom (heat of atomization).", "Measured: density 18900 kg/m³ (β-W).", "Measured: density 19.1 g/cm³ (β (A15, Cr3Si type), pycnometric).", "Measured: volume 16.42 Å³/atom (diffraction)."], "structure": {"cell": {"a": 5.054}, "sites": [["W", "2a", 0, 0, 0], ["W", "6c", 0.25, 0, 0.5]], "relaxed_in": "r²SCAN", "before_relaxation": {"source": "a calculated one from the Open Quantum Materials Database", "space_group": "Pm-3n", "cell": {"a": 5.081}, "sites": [["W", "2a", 0, 0, 0], ["W", "6c", 0.25, 0, 0.5]]}}, "notes_on_the_results": {"notes": ["The crystal lies 111 meV per atom above another structure of this formula, a measured one (COD 9006486) in space group Im-3m. That structure has a formation energy of −0.001 eV per atom and 15.9 Å³ per atom, and is listed with 1 atom in its primitive cell. On its own mesh of k-points, that structure's gap is zero in r²SCAN.", "The relaxed crystal is itself among the listed phases, one from the Materials Project, and the Materials Project or the COD lists a sample in its space group.", "No lower state came from starting with parallel spins."]}, "run_times": {"relaxation_and_ground_state": ["r²SCAN single point, 4 runs (8 atoms): from 5 s (256 k-points, light settings) to 16 s (256 k-points, spin-polarised, light settings) on 4 vCPUs, summing to 37 s.", "r²SCAN relaxation (8 atoms, 500 k-points, 4 steps): 55 s on 4 vCPUs (Intel Xeon).", "r²SCAN single point with band energies (8 atoms, 500 k-points, bands at 78 k-points): 9 s on 4 vCPUs (AMD EPYC).", "r²SCAN single point with density of states (8 atoms, 128 k-points, 1,024-point k-mesh for the density of states): 5 s on 4 vCPUs (AMD EPYC).", "r²SCAN+SOC single point with density of states (8 atoms, 128 k-points, 1,024-point k-mesh for the density of states): 15 s on 16 vCPUs (AMD EPYC).", "Together these used 11 vCPU-minutes."]}}